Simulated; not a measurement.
{"formula": "MnCu7Al4", "space_group": "P-1", "property": "plasma frequency and Fermi velocity", "method": {"name": "r²SCAN", "program": "The DFT code and BoltzTraP2 26.3.1", "known_error": "In our tests on 28 metals, its plasma frequencies missed the measured ones by 13% in the median and were mostly too high, most of all in the magnets Fe and FeSn, at 1.7 and 2.6 times the measured."}, "notes": ["The sums over the Fermi surface are at 300 K, without spin–orbit coupling. The plasma frequency is Drude's, unscreened. All electrons are taken to have one mean free path λ, which isn't calculated. Correlations that make electrons heavier are left out.", "These are the figures of the magnetic order that is given, and can change much with that order.", "The remaining notes are on the crystal's structure and ground state.", "r²SCAN can give a metal moments that are too large, or that the real one lacks, and can choose the wrong order."], "caution": "Some of these results are doubtful; see the notes after them.", "structure": {"cell": {"a": 5.136, "b": 5.962, "c": 5.585, "alpha": 74.11, "beta": 68.18, "gamma": 80.26}, "sites": [["Mn", "1a", 0, 0, 0], ["Cu", "1d", 0.5, 0, 0], ["Cu", "2i", 0.0976, 0.3469, 0.1601], ["Cu", "2i", 0.2502, 0.0099, 0.49], ["Cu", "2i", 0.3241, 0.3346, 0.6679], ["Al", "2i", 0.1715, 0.6782, 0.3465], ["Al", "2i", 0.4072, 0.6781, 0.8134]], "relaxed_in": "r²SCAN", "starting_structure": "a calculated one from the Alexandria database"}, "values": {"plasma_frequency_eV": 3.99, "rms_fermi_velocity_1e5_m_per_s": 5.16, "resistivity_times_mean_free_path_1e-16_ohm_m2": 17.3, "lowest_plasma_frequency_eV": 3.49, "highest_plasma_frequency_eV": 4.45, "resistivity_times_mean_free_path_along_best_axis_1e-16_ohm_m2": 14.8, "resistivity_times_mean_free_path_along_worst_axis_1e-16_ohm_m2": 20.5}, "ground_state": {"method": "r²SCAN", "program": "dft", "energy_above_hull_meV_per_atom": 67, "magnetic_order": "antiferromagnetic"}, "notes_on_the_results": {"notes": ["The plasma frequency is 4.45 eV at 11° from c, 3.97 at 21° from [11−1] and 3.49 at 14° from [1−10], with a root mean square of 3.99. On their own k-mesh, these sums have 0.29 states per eV and atom at the Fermi level.", "The resistivity times λ is 14.8 × 10⁻¹⁶ Ω m² at 12° from c, 17.7 at 17° from [110] and 20.5 at 9° from [1−10], with a harmonic mean of 17.3.", "A check of the slopes at some points suggests that the interpolation makes the plasma frequency about 3% too low."]}, "run_times": {"this_property": ["r²SCAN single point with band energies, 64 runs (24 atoms, 336 k-points, spin-polarised): from 84 s to 7.3 min (both of those: bands at 241 k-points) on 16 vCPUs, summing to 3.8 h.", "BoltzTraP2, band interpolation and Boltzmann transport, 4 runs (24 atoms, 20 bands): from 6 s (141 irreducible k-points) to 64 s (2,906 irreducible k-points) on 4 vCPUs (AMD EPYC), summing to 94 s.", "BoltzTraP2, band interpolation and Boltzmann transport (24 atoms, 20 bands, 8,433 irreducible k-points): 3.1 min on 32 vCPUs (AMD EPYC).", "Together these used 62 vCPU-hours."]}}